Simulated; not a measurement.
{"formula": "OsBr6F2", "space_group": "P2_1/c", "property": "Mössbauer parameters", "of": {"nucleus": "189Os"}, "method": {"name": "r²SCAN+rVV10", "program": "dft", "known_error": "These runs use the DFT code's usual PAW data, as the ground state did."}, "notes": ["The parameters are for atoms at rest. Velocities are for the γ ray of 36.2 keV. The coupling is eQVzz, for the ground level's tabulated quadrupole moment Q of +860 mb (Stone, IAEA, INDC(NDS)-0833, 2021).", "The hyperfine field rests on the calculated magnetic order, leaves out its orbital and dipolar parts, which can be as large, and isn't given as a value. It has hardly been tested at this nucleus, and may be several times off.", "The isomer shift is against a source of ¹⁸⁹Ir, from the density at the nucleus by a straight line that is fitted to the measured shifts of 5 sites. So few sites, none of them in an alloy, make the known error itself unsure, and three of them are complex ions, which we calculated in salts of our own choice. We haven't compared this nucleus's calculated couplings with measured ones.", "Spin–orbit coupling is left out, which can move the gradients at and beside Os. In our tests it moved some heavy elements' by next to nothing, and Bi's in Bi₂Se₃ by over half.", "The gradients are those of the magnetic state, whose order, uneven filling of the orbitals or slight distortion can give a site a gradient or an asymmetry that the structure's symmetry forbids.", "The gradient at Os depends on how its open d shell is filled, which spin–orbit coupling, left out here, can change. In our tests on four salts of Fe with nearly degenerate d orbitals, the splittings were mostly 1.6 to 3 times too large.", "The remaining notes are on the crystal's structure and ground state.", "Without a U, the gap in r²SCAN+rVV10 of a compound with moments on an open d shell can be several times too narrow.", "With spin–orbit coupling a gap in r²SCAN+rVV10 is usually too narrow, so it needn't be nearer the real one than the gap without.", "The magnetic orders were compared without spin–orbit coupling, which is strong on Os, and can change which is lowest.", "r²SCAN+rVV10 can choose the wrong magnetic order, or give one to a crystal that really has none."], "caution": "The crystal's structure or ground state is in some doubt; see the notes after the results.", "structure": {"cell": {"a": 7.866, "b": 7.144, "c": 8.937, "beta": 107.59}, "sites": [["Os", "2a", 0, 0, 0], ["Br", "4e", 0.159, 0.1953, 0.5353], ["Br", "4e", 0.2671, 0.6925, 0.5029], ["Br", "4e", 0.4469, 0.1897, 0.7544], ["F", "4e", 0.0454, 0.5275, 0.7186]], "relaxed_in": "r²SCAN+rVV10", "starting_structure": "a calculated one from the Alexandria database"}, "values": {"sites": {"Os": {"isomer_shift_mm_per_s": 0.76, "quadrupole_coupling_mm_per_s": 5.1, "Vzz_1e21_V_per_m2": 7.16, "asymmetry": 0.73, "Vzz_axis": "at 58° to its shortest bond (to F)", "contact_hyperfine_field_T": null}}}, "ground_state": {"method": "r²SCAN+rVV10", "program": "dft", "energy_above_hull_meV_per_atom": 48, "magnetic_order": "antiferromagnetic"}, "notes_on_the_results": {"notes": ["At Os the calculation gives a contact hyperfine field of size 67.5 T.", "By Löwdin's projections in the DFT code, Os's d orbitals hold 6.20 electrons, and dxy + dx²−y² − (dxz + dyz)/2 − dz² is +0.05, with z along the axis of Vzz. These counts move charge from anions to cations, so they compare only between sites with like neighbours, and to about 0.03 electron. A positive imbalance makes Vzz more positive, but uneven p orbitals, which aren't counted, often outweigh it.", "The remaining notes are on the crystal's structure and ground state.", "The ground state's band edges weren't searched for again with spin–orbit coupling, so its gap with that may be too wide."]}, "run_times": {"this_property": ["r²SCAN+rVV10 single point with electric field gradients (36 atoms, 48 k-points, spin-polarised): 55 s on 16 vCPUs (Intel Xeon).", "r²SCAN+rVV10 single point (36 atoms, 48 k-points, spin-polarised): 2.4 min on 16 vCPUs (Intel Xeon).", "Together these used 53 vCPU-minutes."]}}